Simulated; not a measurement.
{"formula": "K2TlAlF6", "space_group": "R-3", "property": "orbital make-up of the electronic states", "method": {"name": "r²SCAN, with Löwdin's projections of the states", "program": "our DFT code", "known_error": "In our tests on 61 crystals, our DFT code and VASP agreed within 0.05 eV on a centre and 1 point on a share nine times in ten, but another choice of orbitals often changes a share by 10 to 60% of itself, and typically moves a centre by 0.1 eV, or by 0.3 for an early metal's d and 0.7 for a metal's p."}, "notes": ["Our DFT code projects the states on free atoms' orbitals, made orthogonal by Löwdin's method, and our own script averages over energy, so counts and shares are approximate.", "A shell's centre is the mean energy of the middle 80% of its filled states, over all its element's atoms, and its marks are the means around their 10% and 90% points. Its count includes its share of the bonds, so a formally empty shell has one too.", "What a shell has below the lowest energy that is counted, as in the 2s bands of N, O and F, is left out, so its count can be short.", "Energies are from the valence-band top, and states are counted down to −12 eV, or −17 for K 3p and Tl 6s. A shell may have gaps between its marks, so its centre is a mean and needn't be a level. Weight in a distant band can pull a mark far out, and the centre too.", "The shares of the highest filled and the lowest empty state are means over any states that are degenerate with them. Those within 0.3 eV can differ, since a flatter band nearby can outweigh that state.", "The rest of the states lies in shells that aren't named, such as most elements' outer s, or in no orbital, as between the atoms. Most metals' empty p shells aren't projected on, so their neighbours' counts and shares take in part of that weight.", "These states are calculated without spin–orbit coupling, which would split Tl 6p.", "The remaining notes are on the crystal's structure and ground state.", "Without spin–orbit coupling, the gap in r²SCAN of a halide of Tl or Pb is typically about 10% too narrow.", "With spin–orbit coupling a gap in r²SCAN is usually too narrow, so it needn't be nearer the real one than the gap without."], "values": {"filled_shells": {"K 3p": {"electrons_per_atom": 6.0, "centre_eV": -10.84, "lower_mark_eV": -10.9, "upper_mark_eV": -10.8}, "Tl 6s": {"electrons_per_atom": 1.8, "centre_eV": -1.68, "lower_mark_eV": -4.6, "upper_mark_eV": 0.0}, "Tl 6p": {"electrons_per_atom": 0.4, "centre_eV": -3.0, "lower_mark_eV": -6.9, "upper_mark_eV": -1.8}, "Al 3p": {"electrons_per_atom": 0.5, "centre_eV": -3.59, "lower_mark_eV": -4.8, "upper_mark_eV": -2.2}, "F 2p": {"electrons_per_atom": 5.7, "centre_eV": -2.4, "lower_mark_eV": -4.1, "upper_mark_eV": -1.3}}, "shares_within_0.3_eV_of_the_valence_band_top_percent": {"Tl 6s": 48, "F 2p": 47, "Al 3p": 1, "the rest": 4}, "shares_within_0.3_eV_of_the_conduction_band_bottom_percent": {"Tl 6p": 74, "F 2p": 5, "Tl 6s": 1, "the rest": 19}, "shares_of_the_highest_filled_state_percent": {"Tl 6s": 53, "F 2p": 45, "Al 3p": 1, "the rest": 2}, "shares_of_the_lowest_empty_state_percent": {"Tl 6p": 74, "F 2p": 5, "the rest": 21}}, "structure": {"cell": {"a": 6.302, "c": 14.362}, "sites": [["K", "6c", 0, 0, 0.2615], ["Tl", "3a", 0, 0, 0], ["Al", "3b", 0, 0, 0.5], ["F", "18f", 0.0345, 0.2508, 0.5733]], "relaxed_in": "r²SCAN", "starting_structure": "a calculated one from the Alexandria database"}, "ground_state": {"method": "r²SCAN", "program": "our DFT code", "energy_above_hull_meV_per_atom": 29, "magnetic_order": "none"}, "notes_on_the_results": {"notes": ["The highest energy at which K 3p holds most of the states is −10.76 eV, and the next band begins 2.05 eV above that."]}, "run_times": {"this_property": ["Our DFT code, r²SCAN single point with density of states (10 atoms, 5×5×5 k-mesh, 11×11×11 k-mesh for the density of states): 16 s on 16 vCPUs (Intel Xeon)."]}}